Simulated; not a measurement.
{"formula": "Ba2PdAu3Sn4", "space_group": "P-4m2", "property": "relaxed structure and formation energy", "method": {"name": "r²SCAN", "program": "dft", "known_error": "On alloys and other crystals with few anions or none in our tests, it missed measured formation enthalpies by 0.05 eV per atom and volumes by 1.5% on average. Its competing phases and elements may have used any of our builds. Put on one zero, their energies agreed within 0.13 meV per atom in nine of ten, but about one magnetic run in fifty ended in another state."}, "notes": ["A learned potential took the relaxation's first steps, and DFT finished it. No distortion of lower symmetry was looked for, except any that an order of spins or orbitals brings, so the crystal may be unstable against one.", "The values with spin–orbit coupling rest on a further run, with no atom moved. All the others leave it out.", "The hull is built from a list of measured and predicted phases of these elements, in the same method. Most of those were relaxed by a learned potential and then loosely by DFT, which in a few left the potential's cell as it was.", "In our tests the cohesive energies of 22 transition metals missed by 0.4 eV per atom on average, and a compound carries its elements' errors in proportion.", "The states at the Fermi level are averaged over about 0.1 eV.", "A label such as Au1 counts that element's sites, in the structure's order.", "The formation energy is relative to bcc Ba, fcc Pd (ferromagnetic in r²SCAN, unlike the real metal; the moments lower that metal by about 10 meV per Pd atom), fcc Au and grey Sn.", "Our list of phases has no other structure of this formula, so none was compared.", "r²SCAN puts grey tin, the reference for Sn, about 0.1 eV per atom too far below white tin, the metal (against the real difference in Mehl et al., arXiv:2010.07168). So a metal's formation energy can be about 0.1 eV too high for each Sn atom, as our fit to measured intermetallics also finds, with a wide scatter. That changes its energy above the hull only where elemental Sn is a competing phase."], "structure": {"cell": {"a": 4.817, "c": 11.149}, "sites": [["Ba", "2g", 0, 0.5, 0.2435], ["Pd", "1a", 0, 0, 0], ["Au", "1b", 0.5, 0.5, 0], ["Au", "2g", 0, 0.5, 0.6342], ["Sn", "1c", 0.5, 0.5, 0.5], ["Sn", "1d", 0, 0, 0.5], ["Sn", "2g", 0, 0.5, 0.8833]], "relaxed_in": "r²SCAN", "before_relaxation": {"source": "a calculated one from the Alexandria database", "space_group": "P-4m2", "cell": {"a": 4.855, "c": 11.28}, "sites": [["Ba", "2g", 0, 0.5, 0.2414], ["Pd", "1a", 0, 0, 0], ["Au", "1b", 0.5, 0.5, 0], ["Au", "2g", 0, 0.5, 0.636], ["Sn", "1c", 0.5, 0.5, 0.5], ["Sn", "1d", 0, 0, 0.5], ["Sn", "2g", 0, 0.5, 0.883]]}}, "values": {"formation_energy_eV_per_atom": -0.666, "energy_above_hull_meV_per_atom": 5, "cohesive_energy_eV_per_atom": 3.81, "band_gap_eV": 0.0, "states_at_fermi_level_per_eV_per_atom": 0.47, "unenhanced_sommerfeld_coefficient_mJ_per_K2_per_mol_of_atoms": 1.11, "density_g_per_cm3": 9.29, "volume_Å3_per_atom": 25.87, "magnetic_order": "none", "formation_energy_with_spin_orbit_eV_per_atom": -0.674, "band_gap_with_spin_orbit_eV": 0.0, "states_at_fermi_level_with_spin_orbit_per_eV_per_atom": 0.47, "dimensions_of_bonding": 3, "is_polar": false, "nearest_neighbours_Å": {"Au–Sn": 2.74, "Pd–Sn": 2.74, "Ba–Pd": 3.63}, "neighbours": {"Ba": "2 Pd at 3.63 Å, 6 Au (2 at 3.63 and 4 at 3.67 Å) and 8 Sn (4 at 3.69 and 4 at 3.74 Å) [1 more Sn at 4.02 Å]", "Pd": "4 Sn at 2.74 Å, 4 Au at 3.41 Å and 4 Ba at 3.63 Å", "Au1": "4 Sn at 2.74 Å, 4 Pd at 3.41 Å and 4 Ba at 3.63 Å", "Au2": "5 Sn (1 at 2.78 and 4 at 2.84 Å) and 4 Ba at 3.67 Å", "Sn1 and Sn2": "4 Au at 2.84 Å, 4 Sn at 3.41 Å and 4 Ba at 3.74 Å [distorted cuboctahedron]", "Sn3": "2 Pd at 2.74 Å, 3 Au (2 at 2.74 and 1 at 2.78 Å) and 4 Ba at 3.69 Å [1 more Ba at 4.02 Å]"}, "lowest_mixture_of_other_formulas": [{"formula": "BaAu2Sn2", "space_group": "P4/nmm", "share_of_atoms": 0.5, "formation_energy_eV_per_atom": -0.641}, {"formula": "BaPdAuSn2", "space_group": "P4/nmm", "share_of_atoms": 0.5, "formation_energy_eV_per_atom": -0.7, "structure_is_from": "OQMD"}], "energy_above_that_mixture_meV_per_atom": 5}, "notes_on_the_results": {"notes": ["The relaxed crystal is itself among the listed phases, one from Alexandria.", "No lower state came from starting with parallel spins."]}, "run_times": {"relaxation_and_ground_state": ["The learned potential PET-MAD, first guess at the structure, which DFT may not use (10 atoms): 12 s on 4 vCPUs (AMD EPYC).", "r²SCAN single point, 5 runs (10 atoms): from 10 s (128 k-points, light settings) to 24 s (384 k-points) on 4 vCPUs (AMD EPYC), summing to 86 s.", "r²SCAN relaxation (10 atoms, 144 k-points, 4 steps): 8 s on 16 vCPUs (AMD EPYC).", "r²SCAN single point with band energies (10 atoms, 192 k-points, bands at 101 k-points): 17 s on 16 vCPUs (AMD EPYC).", "r²SCAN single point with density of states (10 atoms, 72 k-points, 576-point k-mesh for the density of states): 28 s on 4 vCPUs (AMD EPYC).", "r²SCAN+SOC single point with density of states (10 atoms, 72 k-points, 576-point k-mesh for the density of states): 43 s on 16 vCPUs (AMD EPYC).", "Together these used 27 vCPU-minutes."]}}